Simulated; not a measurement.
{"film": "amorphous In–Ga oxide (In:Ga = 1:5)", "atoms_in_a_cell": {"In": 12, "Ga": 60, "O": 108}, "method": "Plane-wave PAW calculations in our DFT code, on periodic amorphous cells of about 72 metal atoms, which a learned potential quenched and r²SCAN relaxed. The other methods are single points there, and the nuclei are at rest. DD-PBE0 has 1/ε∞ of exact exchange, and HISS is a double range-separated hybrid. DD-RSH-CAM has Thomas and Fermi's range here, counting the d shells, which isn't fitted to ε(q) as the published method's is. In the gaps that share is 0.298 and that range 1.29 Å⁻¹, while for ε∞ DD-PBE0's share is 1.11 over r²SCAN's ε∞ of the cell. The structures are from the one k-point (¼, ¼, ¼), and the levels and masses from a 2×2×2 mesh that includes Γ. Permittivities are by perturbation theory, with the field on a shifted 2×2×2 mesh. The middle of the smooth cutoff is at 540 eV, or 510 in the hybrids and 570 in TASK, and the ageing's trials were at 330.", "film's_making": "The film is modelled by 8 cubic, periodic and stoichiometric cells of 180 atoms, with no surface and no hydrogen of their own. A learned potential cooled each from a melt, at 10 K/ps from 1,900 to 700 K, at no pressure. r²SCAN relaxed the cells to zero pressure, though a cube keeps a shear stress of about 1 GPa, and aged them: it put a vacancy (neutral, and +2) or a proton at each O, or a hydride beside each metal atom, relaxed, undid that and relaxed again, and kept any form that was over 0.04 eV lower with no O–O or metal–metal bond. A wider search can still find lower ones. A sputtered or ALD film isn't made so, and its structure may differ.", "definitions": "The gap is from the highest filled level to the lowest empty one. The former is a localised tail state, so it isn't a Tauc gap. An edge's zero is the electrostatic potential within 0.5 Å of the O nuclei, less the free atom's, as a mean. It depends on the PAW datasets, so only changes between films in one method mean anything. Those aren't band offsets, since the zero moves with O's neighbours, as a core level does. The mass is the mean of three at the conduction band's minimum, with no carriers. The ions' part is harmonic and at fixed strain, and one soft mode can raise it greatly, so a film's is its cells' median. A metal atom is bonded to each O within 2.65 Å for In, 2.4 for Ga and 2.5 for Zn. The number of atoms that a state is spread over is the inverse of the sum of their shares' squares. Bragg strength is the mean of the three largest |⟨exp(ik·r)⟩|², and crystal-like atoms are counted by Steinhardt's q₆, each for the more ordered of the cations and the anions. A cell that passed 0.35 or 25% was dropped.", "known_errors": "In one cell of InGaZnO₄, Γ alone gave gaps within 0.05 eV (1.1%) of this mesh's in r²SCAN, TASK, HSE06, PBE0, DD-RSH-CAM and G₀W₀, and finer meshes raised r²SCAN's ε∞ by 0.4%. G₀W₀'s gap there, at Γ, was 21% wider from HSE06 than from r²SCAN. Before any ageing, eight cells of InGaZnO₄ that were three times as large had mean gaps at Γ 11 ± 4% narrower in r²SCAN and 7 ± 2% in HSE06 than eight of this size (with standard errors). So the gap isn't converged in size, probably since a larger cell holds a deeper tail state. In r²SCAN those cells were 1.3 ± 0.8% denser, and their mean bonds 0.1 to 0.2% longer. For ten cells drawn at random across the films, r²SCAN in VASP (at 600 eV, with its own PAW datasets) gave gaps at Γ 1.2 to 2.7% narrower than our DFT code's, and pressures of 0.8 to 1.1 GPa, which our DFT code's stiffnesses turn into 0.8 to 1.2% more volume. With harder datasets, at 750 eV and Γ alone, one of them had −0.6 GPa.", "lab_check": "Against measured films, r²SCAN's densities of InGaZnO₄, In₂O₃ and Ga₂O₃ were 2.3% off and the peaks of six bond lengths 0.9% (root mean squares), within our bars of 5 and 2%. Ten measured gaps, of eight compositions from In:Ga:Zn 1:0:1 to Ga₂O₃, were compared with the nearest of ours. On average HSE06's were 21% too narrow, which misses our bar of 15%, r²SCAN's 56%, TASK's 25% and those of G₀W₀ on r²SCAN 6%, while HISS's were 8% too wide, DD-PBE0's 9% and DD-RSH-CAM's 34%. A measured gap is an extrapolated onset, which leaves out the tail states that set these. HSE06's changes with composition were off by 18% of the measured changes (0.14 eV), within our bar of 50%. With no bar set, for InGaZnO₄ and Ga₂O₃ the root of DD-PBE0's ε∞ was 3 to 5% under the refractive index at 620 to 980 nm, and that ε∞ with the ions' part was 1 and 10% over the static permittivity. The masses and edges weren't checked.", "cell": 2, "structure_in_r²SCAN": {"cube's_side_Å": 12.9771, "positions_Å": ["In 9.363 10.064 6.569", "In 12.108 9.531 8.103", "In 10.835 11.372 0.478", "In 6.771 5.418 9.434", "In 7.329 12.071 1.162", "In 9.177 4.656 4.695", "In 9.876 9.040 10.424", "In 4.308 6.028 6.806", "In 12.427 3.938 4.152", "In 6.298 1.397 9.874", "In 6.872 8.348 8.134", "In 7.072 1.869 3.857", "Ga 2.643 4.870 4.229", "Ga 4.819 7.450 11.060", "Ga 11.742 11.935 3.441", "Ga 8.215 0.589 6.876", "Ga 0.036 9.609 11.321", "Ga 7.923 2.009 0.052", "Ga 4.992 5.926 0.650", "Ga 4.057 3.740 9.024", "Ga 5.839 5.188 3.718", "Ga 1.592 2.130 10.423", "Ga 9.791 6.030 8.301", "Ga 7.873 6.430 12.164", "Ga 12.249 7.035 9.644", "Ga 7.709 7.665 4.859", "Ga 3.843 0.296 12.619", "Ga 8.325 9.330 0.117", "Ga 6.738 3.235 6.987", "Ga 12.924 9.694 5.301", "Ga 8.959 6.996 2.026", "Ga 0.056 9.549 1.877", "Ga 7.207 11.486 4.730", "Ga 9.521 9.739 3.102", "Ga 0.042 6.430 2.802", "Ga 2.490 9.267 7.739", "Ga 2.492 2.333 1.983", "Ga 11.454 7.223 0.131", "Ga 10.936 1.697 1.680", "Ga 8.866 12.406 11.224", "Ga 3.264 9.699 2.701", "Ga 9.819 4.552 1.121", "Ga 1.838 5.051 10.999", "Ga 1.548 6.063 7.701", "Ga 11.871 3.880 9.785", "Ga 2.474 4.867 0.949", "Ga 4.874 12.338 2.723", "Ga 10.379 1.740 4.734", "Ga 4.793 11.221 7.309", "Ga 5.970 8.258 2.321", "Ga 5.573 2.561 1.517", "Ga 2.890 11.193 10.262", "Ga 11.873 12.423 9.772", "Ga 4.762 1.087 5.552", "Ga 9.019 3.499 10.462", "Ga 3.320 0.786 7.965", "Ga 2.647 8.200 0.107", "Ga 4.984 9.079 5.408", "Ga 11.665 6.849 6.030", "Ga 7.432 11.179 8.863", "Ga 10.040 3.146 7.239", "Ga 4.920 3.261 11.837", "Ga 12.844 4.072 0.414", "Ga 1.557 1.724 5.057", "Ga 2.075 7.621 4.518", "Ga 4.998 10.438 12.840", "Ga 11.514 1.453 11.645", "Ga 0.976 12.667 12.213", "Ga 11.856 12.495 6.295", "Ga 0.071 1.645 7.837", "Ga 1.810 12.414 2.433", "Ga 2.092 7.819 10.052", "O 12.853 1.023 10.395", "O 11.613 7.911 11.385", "O 9.996 8.052 0.888", "O 2.310 0.795 11.445", "O 4.013 1.659 1.175", "O 1.565 3.130 0.648", "O 5.035 1.408 11.589", "O 12.129 12.790 12.522", "O 8.376 8.113 11.624", "O 11.638 2.190 3.297", "O 10.788 12.856 2.001", "O 11.147 5.552 9.587", "O 10.754 7.973 8.773", "O 3.233 6.520 10.888", "O 2.990 1.283 6.090", "O 6.473 3.230 0.050", "O 1.867 6.311 3.233", "O 7.373 12.470 10.140", "O 7.387 5.860 4.526", "O 9.090 8.000 3.615", "O 5.602 6.389 2.302", "O 11.837 3.004 8.156", "O 2.997 3.564 10.646", "O 11.259 5.296 0.153", "O 2.935 9.502 9.539", "O 0.047 1.282 5.989", "O 11.977 2.378 0.287", "O 7.489 8.140 1.358", "O 6.287 8.555 4.081", "O 3.263 11.492 3.174", "O 12.360 9.994 0.131", "O 6.518 11.523 3.018", "O 5.871 10.300 8.513", "O 1.115 5.402 12.698", "O 11.685 10.577 10.048", "O 1.803 1.135 3.260", "O 5.686 7.247 9.503", "O 5.008 0.024 7.018", "O 2.178 12.699 0.681", "O 8.206 5.089 10.962", "O 0.880 9.643 6.939", "O 4.177 4.345 0.169", "O 4.044 11.573 11.647", "O 2.261 6.319 5.817", "O 4.768 9.471 1.656", "O 5.863 10.711 5.689", "O 12.404 12.901 8.061", "O 8.980 2.584 3.857", "O 0.457 3.629 10.715", "O 8.590 0.202 12.872", "O 11.459 8.709 5.957", "O 9.885 1.357 6.701", "O 12.652 7.668 1.538", "O 3.674 9.948 6.568", "O 3.582 8.631 4.167", "O 3.275 12.034 8.644", "O 7.971 2.129 11.065", "O 4.391 5.203 4.831", "O 9.470 10.681 11.846", "O 11.310 10.127 2.932", "O 0.311 11.447 2.406", "O 5.479 7.690 6.566", "O 12.870 4.674 2.225", "O 0.367 8.622 9.546", "O 4.230 8.822 12.154", "O 8.366 3.703 6.345", "O 5.704 4.592 7.748", "O 5.984 6.506 12.212", "O 7.519 0.284 5.170", "O 5.840 2.566 5.559", "O 5.034 12.186 0.877", "O 10.902 3.485 5.515", "O 12.831 11.482 5.033", "O 3.281 6.652 0.865", "O 2.977 4.780 7.918", "O 4.992 0.846 3.755", "O 7.295 1.751 8.029", "O 8.120 8.476 6.412", "O 8.183 11.798 7.305", "O 6.143 3.579 2.926", "O 6.986 1.238 1.719", "O 10.990 11.048 7.199", "O 0.985 6.110 9.714", "O 5.559 3.911 10.234", "O 8.130 6.680 8.581", "O 10.350 0.244 10.523", "O 10.107 5.972 6.459", "O 8.384 5.669 0.753", "O 9.266 4.038 8.700", "O 10.803 12.910 4.769", "O 10.712 3.031 10.963", "O 2.696 7.465 8.136", "O 1.419 8.375 11.784", "O 4.513 1.986 8.719", "O 9.844 5.390 2.806", "O 12.277 6.068 4.469", "O 1.165 11.211 11.053", "O 3.066 4.016 2.601", "O 0.746 8.770 3.953", "O 8.978 10.584 1.505", "O 1.970 9.305 1.481", "O 8.506 9.688 8.942", "O 8.840 10.632 4.579", "O 1.412 3.576 4.844", "O 1.765 1.795 8.562", "O 6.840 10.488 12.770", "O 12.790 6.532 7.457", "O 9.448 2.749 0.941"], "greatest_shear_stress_from_being_held_cubic_GPa": 1.4}, "network_in_r²SCAN": {"percent_of_atoms_by_their_number_of_bonds": {"In": {"5": 25, "6": 75}, "Ga": {"4": 57, "5": 33, "6": 10}, "O": {"3": 84, "4": 16}}, "bonds'_quartiles_Å": {"In–O": [2.112, 2.153, 2.24], "Ga–O": [1.846, 1.879, 1.946]}, "percent_of_linked_polyhedra_that_share": {"a corner": 82, "an edge": 17, "a face": 0}, "radius_of_a_cell's_widest_void_to_the_nuclei_Å": 2.5, "Bragg_strength": 0.13, "percent_of_crystal-like_atoms": 0, "mean_Bader_charges_e": {"In": 1.98, "Ga": 1.97, "O": -1.32}}, "edge_states_in_HSE06": {"highest_filled": {"atoms_that_it_is_spread_over": 4, "percent_on": {"In": 1, "Ga": 3, "O": 95}}, "lowest_empty": {"atoms_that_it_is_spread_over": 157, "percent_on": {"In": 13, "Ga": 34, "O": 53}}}, "warnings_on_these_values": ["permittivities: soft_polar_mode"], "values": {"gap, in eV": {"r²SCAN": 2.07, "TASK": 3.19, "HSE06": 3.19, "HISS": 4.22, "DD-PBE0": 4.38, "DD-RSH-CAM": 5.14, "G₀W₀ on r²SCAN": 3.75}, "valence edge against a reference at the O atoms, in eV": {"r²SCAN": -10.25, "TASK": -10.79, "HSE06": -11.04, "HISS": -12.11, "DD-PBE0": -11.8, "DD-RSH-CAM": -12.55}, "conduction edge against a reference at the O atoms, in eV": {"r²SCAN": -8.18, "TASK": -7.6, "HSE06": -7.85, "HISS": -7.89, "DD-PBE0": -7.42, "DD-RSH-CAM": -7.41}, "electron's effective mass, in m₀": {"r²SCAN": 0.267, "TASK": 0.319, "HSE06": 0.283}, "optical permittivity ε∞": {"r²SCAN": 3.69, "DD-PBE0": 3.38}, "ions' part of the static permittivity": {"r²SCAN": 8.2}, "density, in g/cm³": {"r²SCAN": 5.54}, "mean In–O bond, in Å": {"r²SCAN": 2.192}, "mean Ga–O bond, in Å": {"r²SCAN": 1.909}, "mean number of bonds of In": {"r²SCAN": 5.75}, "mean number of bonds of Ga": {"r²SCAN": 4.53}, "mean number of bonds of O": {"r²SCAN": 3.16}}, "ageing_in_r²SCAN": {"trials": 567, "of_which_lowered_the_cell": 7, "lower_forms_taken": 4, "each_cell's_fall_in_energy_eV": [0.47], "like_trials_afterwards_at_random_sites": 24, "falls_of_over_0.04_eV_in_those": []}, "note_on_the_runs": "A run of the ageing, or of its test, holds dozens to hundreds of relaxations, of which only the longest gives the steps and atoms below. A figure in a warning there is one run's.", "run_times": ["anneals by molecular dynamics, and relaxations with a learned potential, and not DFT, 7 runs (180 atoms): 139 to 1,118 s each on one shared H100.", "r²SCAN relaxation of the atoms and the volume, in our DFT code (180 atoms): 60 s on 16 vCPUs (AMD EPYC).", "r²SCAN relaxations that age the cell, in our DFT code, 2 runs (179 atoms): 682 to 1,216 s each on one H200.", "r²SCAN relaxation of the atoms and the volume, in our DFT code (180 atoms): 17 s on one H200.", "permittivities by perturbation theory, in r²SCAN and then DD-PBE0, in our DFT code (180 atoms): 180 s on one H200.", "single points in r²SCAN, TASK, HSE06, HISS, DD-PBE0, DD-RSH-CAM, with the search for lower states, in our DFT code (180 atoms): 211 s on one H200.", "G₀W₀ on r²SCAN, in our DFT code (180 atoms): 54 s on one H200.", "effective masses by perturbation theory, in r²SCAN, TASK and HSE06, in our DFT code (180 atoms): 25 s on one H200.", "r²SCAN relaxations that test the cell's ageing, in our DFT code (179 atoms): 82 s on one H200."]}